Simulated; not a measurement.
{"formula": "La2ZnScSe5", "space_group": "Cmc2_1", "property": "band gap", "method": {"name": "HSE06, without phonons or spin–orbit coupling", "program": "dft", "known_error": "In our tests HSE06 closed several narrow gaps, of up to 0.3 eV, and an optical one of 0.75 eV. A zero can also be false where the real crystal has a lower symmetry."}, "notes": ["The calculation keeps the crystal's symmetry, so it could miss a gap that needs orbitals or charges to order, or atoms to pair."], "structure": {"cell": {"a": 4.049, "b": 17.654, "c": 12.353}, "sites": [["La", "4a", 0, 0.1176, 0], ["La", "4a", 0, 0.1319, 0.3749], ["Zn", "4a", 0, 0.4445, 0.2405], ["Sc", "4a", 0, 0.1997, 0.6714], ["Se", "4a", 0, 0.0471, 0.6349], ["Se", "4a", 0, 0.2906, 0.0228], ["Se", "4a", 0, 0.3101, 0.3249], ["Se", "4a", 0, 0.353, 0.6836], ["Se", "4a", 0, 0.4964, 0.9143]], "relaxed_in": "r²SCAN", "starting_structure": "a calculated one from the Alexandria database"}, "values": {"band_gap_eV": 0.0}, "ground_state": {"method": "r²SCAN", "program": "dft", "energy_above_hull_meV_per_atom": 61, "band_gap_eV": 0.0, "magnetic_order": "none"}, "run_times": {"this_property": ["HSE06 single point with band energies (18 atoms, 60 k-points, bands at 7 k-points): 85 s on 32 vCPUs (Intel Xeon)."]}}